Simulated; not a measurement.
{"formula": "Tl3DySc2S6", "space_group": "C2/m", "property": "refractive index and optical absorption", "method": {"name": "r²SCAN by independent particles, moved to HSE06's gap, without excitons, local fields, phonons or spin–orbit coupling", "program": "our DFT code", "known_error": "We have no test with 4f electrons held in the core, and in our tests on 54 other crystals with direct gaps over 1.2 eV, it missed the refractive index measured below the gap by 3% on average."}, "notes": ["If p, d or f levels of Tl form a band edge, spin–orbit coupling mixes them, which can brighten a weak or forbidden transition, though not one that parity forbids, and can shrink the spread between polarisations. The 4f electrons of Dy are held in the core, so every transition from or to them is missing, and the real crystal can absorb light below these onsets.", "The onsets share the error of HSE06's gap. In our tests on six semiconductors with 4f electrons in the core, HSE06's gap was narrower than the measured one, mostly an edge of absorption, by 0.35 eV on average and by up to 0.6.", "Coordinates of k are in the reciprocal axes of the conventional cell.", "The remaining notes are on the crystal's structure and ground state.", "Dy is calculated as trivalent, with its 4f electrons held in the core, so their moment and levels are left out. Its PAW file is pslibrary's, regenerated with an added f projector that was set by agreement with VASP.", "The gap in r²SCAN is typically 20 to 30% too narrow, by our tests.", "With spin–orbit coupling a gap in r²SCAN is usually too narrow, so it needn't be nearer the real one than the gap without.", "The ground state's values with spin–orbit coupling are our DFT code's without it, plus the changes that VASP finds in r²SCAN, since our DFT code can't add it with our PAW files that hold 4f electrons in the core."], "caution": "Some of these results are doubtful; see the notes after them.", "structure": {"cell": {"a": 6.701, "b": 11.6, "c": 7.808, "beta": 106.65}, "sites": [["Tl", "2a", 0, 0, 0], ["Tl", "4g", 0, 0.3358, 0], ["Dy", "2d", 0, 0.5, 0.5], ["Sc", "4h", 0, 0.1666, 0.5], ["S", "4i", 0.2169, 0, 0.6897], ["S", "8j", 0.2375, 0.3267, 0.6927]], "relaxed_in": "r²SCAN", "starting_structure": "a calculated one from the Alexandria database"}, "values": {"refractive_index_at_long_wavelengths": 2.7, "electronic_permittivity": 7.28, "refractive_index_at_589_nm": 2.94, "refractive_index_at_589_nm_by_polarisation": {"along a": 2.89, "along b": 2.89, "perpendicular to the ab plane": 3.04}, "birefringence_at_long_wavelengths": 0.111, "birefringence_at_589_nm": 0.154, "abbe_number": null, "onset_of_direct_absorption_at_1_per_μm_eV": 2.78, "onset_above_band_gap_eV": 1.24, "onset_of_direct_absorption_at_10_per_μm_eV": 3.17, "direct_absorption_at_589_nm_per_μm": 0, "efficiency_of_an_ideal_solar_cell_0.5_μm_thick_by_direct_absorption_percent": 4.6}, "ground_state": {"method": "r²SCAN", "program": "our DFT code", "energy_above_hull_meV_per_atom": 8, "magnetic_order_without_4f_moments": "none"}, "notes_on_the_results": {"notes": ["Every transition is moved up by 0.39 eV, which makes the least direct gap 2.24 eV, as in HSE06. The band gap in HSE06 is 1.54 eV, and without phonons nothing is absorbed between the two.", "The transition across r²SCAN's least direct gap, at the zone-boundary point k = (0, 0, 0.5), is forbidden or nearly so: its Kane energy 2|p|²/m is under 0.01 eV. The first transition at that point whose mean Kane energy is 1 eV or more lies 1.29 eV higher.", "Direct absorption that is under 1 per μm, but can still matter in a thick piece, begins at the least direct gap of 2.24 eV.", "Some polarisation reaches 1 per μm at 2.70 eV, and at 2.92 eV all of them do, a spread of 0.23 eV. The first polarisation lies perpendicular to the ab plane and the last along b, 90° apart.", "Up to 9 eV, the mean ε₂, smoothed by 0.1 eV, has a peak of 13 at 4.8 eV.", "The mean index rises by 0.2424 from 656 to 486 nm, for an Abbe number of 8.0, which doesn't count, since the crystal absorbs at or near those wavelengths.", "Sunlight (AM1.5G) offers 27.5 mA/cm² above the band gap of 1.54 eV, of which a film 500 nm thick on a mirror, with no reflection at its front, absorbs 4.2 by direct transitions. With only the radiative loss of a perfect absorber with that gap, a film's efficiency would be 4.6%. With so indirect a gap a real film also absorbs with a phonon's help, as silicon does, and could be far more efficient.", "Spin–orbit coupling, which is left out, narrows the least direct gap by an estimated 0.18 eV, and may move the onsets by as much. The absorption at 589 nm could then be much stronger.", "The remaining notes are on the crystal's structure and ground state.", "The ground state's band edges weren't searched for again with spin–orbit coupling, so its gap with that may be too wide."]}, "run_times": {"this_property": ["Our DFT code, HSE06 single point with band energies (12 atoms, 48 k-points, bands at 3 k-points): 3.8 min on 16 vCPUs (Intel Xeon).", "Our DFT code, r²SCAN single point with independent-particle optics (12 atoms, 63 k-points, 123 bands, k·p interpolation between the k-points): 1.9 min on 4 vCPUs (Intel Xeon).", "Our DFT code, r²SCAN single point with independent-particle optics (12 atoms, 63 k-points, 1 k-point for the optics, 37 empty bands): 23 s on 4 vCPUs (Intel Xeon).", "Together these used 70 vCPU-minutes."]}}